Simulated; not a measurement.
{"formula": "CrNiRh", "space_group": "Imm2", "property": "magnetic ground state among collinear orders", "method": {"name": "r²SCAN", "program": "dft", "known_error": "On metals of V to Ni other than oxides and halides in our tests, it told rightly whether a magnet has a net moment or is an antiferromagnet in 82 of 96, made strong magnets' net moments 14% too large on average, and gave moments to 13 of 22 that have no magnetic order. Its competing phases and elements may have used any of our builds. Put on one zero, their energies agreed within 0.13 meV per atom in nine of ten, but about one magnetic run in fifty ended in another state."}, "notes": ["The moments are spins alone, and a site's is that within a sphere whose radius is about 0.4 of its atom's shortest bond.", "r²SCAN puts the magnetic metals Cr, Fe and Co too low in energy beside many of their compounds, so one that has been made can seem unstable, most of all where that element is among its competing phases.", "Plain r²SCAN's moments in the antiferromagnetic metals that we tested were about right where the measured ones are large, but 1 to 2 μB too high where those are about 2 μB or less. Plain r²SCAN also gives moments, small or large, to many metals that have no magnetic order.", "r²SCAN's large moments on Cr made several metals' volumes over 5% too large in our tests."], "caution": "Some of these results are doubtful; see the notes after them.", "values": {"magnetic_order": "antiferromagnetic", "kind_of_order_is_decided_in_this_method": true, "net_moment_μB_per_formula_unit": 0.0, "site_moments_μB": {"Cr": [2.5, -2.5], "Ni": [0.27, -0.27], "Rh": [0.19, -0.19]}, "list_of_orders": [{"order": "the ground state's order (spins opposed in all of the Cr–Cr pairs at 2.69 Å and all at 3.54 Å)", "energy_meV_per_magnetic_atom": -174}, {"order": "spins opposed in all of the Cr–Cr pairs at 2.69 Å and half at 3.54 Å", "energy_meV_per_magnetic_atom": -158}, {"order": "spins opposed in all of the Cr–Cr pairs at 2.69 Å and none at 3.54 Å", "energy_meV_per_magnetic_atom": -134}, {"order": "spins opposed in half of the Cr–Cr pairs at 2.69 Å and all at 3.54 Å", "energy_meV_per_magnetic_atom": -105}, {"order": "parallel spins on Cr with Ni opposed", "energy_meV_per_magnetic_atom": 0}]}, "structure": {"cell": {"a": 2.643, "b": 3.605, "c": 7.817}, "sites": [["Cr", "2a", 0, 0, 0], ["Ni", "2a", 0, 0, 0.3362], ["Rh", "2a", 0, 0, 0.6691]], "relaxed_in": "r²SCAN", "starting_structure": "a calculated one from the Alexandria database"}, "ground_state": {"method": "r²SCAN", "program": "dft", "energy_above_hull_meV_per_atom": 64}, "notes_on_the_results": {"notes": ["By their coarse meshes of k-points, the list's energies can be several meV off.", "Spins are opposed in all of the Cr–Cr pairs at 2.64 Å and in all at 3.60 Å. The spins form alternating (110) layers, 2.1 Å apart.", "This is the lowest state found from 11 collinear starts. The list's distances and energies, per Cr, are from rougher runs with fewer k-points, on the structure relaxed from parallel spins. With the two compared states relaxed and with the full k-points, this state lies 188 meV per Cr below the state whose large Cr spins are parallel. The list leaves out further states, from −87 up."]}}